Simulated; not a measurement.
{"formula": "Rb2Be(SO4)2·2H2O", "space_group": "P2_1/c", "property": "effective masses", "method": {"name": "r²SCAN without spin–orbit coupling or phonons, as the bare bands' conductivity masses, averaged over each edge's carriers at 300 K", "program": "The DFT code and BoltzTraP2 26.3.1", "known_error": "We have no test on bands as narrow as its holes', whose masses depend strongly on the functional, and whose real carriers often hop as small polarons, while in our tests the electrons' masses of 12 semiconductors were 8% off HSE06's."}, "notes": ["A carrier's mass is the harmonic mean over directions.", "The distance to the next band is the least at one k-point, among the states within 0.1 eV of the edge.", "A density-of-states mass gives the effective density of states at 300 K, and can lie under the conductivity mass where a band isn't parabolic.", "Values are capped at 50 mₑ. A heavier mass is only rough, and the interpolation's noise can make it far too light.", "Coordinates of k are in the reciprocal axes of the conventional cell.", "The remaining notes are on the crystal's structure and ground state.", "The gap in r²SCAN is typically 20 to 30% too narrow, by our tests."], "values": {"electron_mass_mₑ": 0.56, "electron_masses_by_direction_mₑ": {"at 27° from [101]": 0.54, "across that direction": 0.57}, "electron_density_of_states_mass_mₑ": 0.55, "effective_density_of_conduction_states_at_300_K_per_cm3": 1e+19, "conduction_bottom_at": "Γ", "distance_to_the_next_conduction_band_eV": 0.83, "hole_mass_mₑ": "over 50", "hole_masses_by_direction_mₑ": {"along b": "over 50", "at 2° from c": "over 50", "at 2° from the normal to the bc plane": "over 50"}, "hole_density_of_states_mass_mₑ": 22, "effective_density_of_valence_states_at_300_K_per_cm3": 2.6e+21, "valence_top_at": "zone-boundary point k = (0.5, 0, 0)", "distance_to_the_next_valence_band_eV": 0.0}, "structure": {"cell": {"a": 11.373, "b": 11.908, "c": 7.413, "beta": 96.95}, "sites": [["Rb", "4e", 0.0923, 0.2378, 0.4854], ["Rb", "4e", 0.3921, 0.1026, 0.8434], ["Be", "4e", 0.2298, 0.5805, 0.9247], ["H", "4e", 0.0867, 0.5182, 0.7083], ["H", "4e", 0.1826, 0.5875, 0.6139], ["H", "4e", 0.2914, 0.7367, 0.4049], ["H", "4e", 0.4039, 0.6796, 0.9653], ["S", "4e", 0.1274, 0.5551, 0.2603], ["S", "4e", 0.3662, 0.1064, 0.3462], ["O", "4e", 0.0099, 0.5904, 0.3059], ["O", "4e", 0.137, 0.0672, 0.7597], ["O", "4e", 0.1382, 0.6019, 0.0739], ["O", "4e", 0.1459, 0.5794, 0.727], ["O", "4e", 0.2223, 0.6045, 0.3916], ["O", "4e", 0.2764, 0.1811, 0.2502], ["O", "4e", 0.3037, 0.0316, 0.472], ["O", "4e", 0.32, 0.6855, 0.9117], ["O", "4e", 0.4225, 0.0361, 0.2203], ["O", "4e", 0.4525, 0.1728, 0.4672]], "relaxed_in": "r²SCAN", "starting_structure": "a calculated one from the Materials Project"}, "ground_state": {"method": "r²SCAN", "program": "dft", "energy_above_hull_meV_per_atom": 0, "magnetic_order": "none"}, "notes_on_the_results": {"notes": ["The valence band comes within 0.02 eV of its top at Γ too.", "Holes, whose edge lies at the zone-boundary point k = (0.5, 0, 0): 180 mₑ along b, 400 at 2° from c and 1400 at 2° from the normal to the bc plane, with a harmonic mean of 340. Their band comes within 0.02 eV of that edge at Γ, where the gap counts as direct. Their density-of-states mass, with all bands and valleys, is 22.0 mₑ. At the edge's own wavevector, the next band lies 0.03 eV lower. Among the states within 0.1 eV of the edge, that vertical distance falls to zero.", "The interpolation failed our checks on a uniform k-mesh of 60 points, so these masses are from one of 144, with any finer points near the band edges."]}, "run_times": {"this_property": ["r²SCAN single point with band energies, 12 runs (76 atoms, 12 k-points): from 24 s (bands at 22 k-points) to 3.0 min (bands at 501 k-points) on 16 vCPUs, summing to 20 min.", "BoltzTraP2, band interpolation and Boltzmann transport, 2 runs (76 atoms, 14 bands): 10 s (315 irreducible k-points) and 28 s (785 irreducible k-points) on 4 vCPUs.", "Together these used 5.3 vCPU-hours."]}}